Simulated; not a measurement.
{"formula": "Cs3Cr2Cl9", "space_group": "P6_3/mmc", "property": "dielectric response", "method": {"name": "r²SCAN+U+rVV10 (U = 1 eV on Cr) finite displacements for the vibrations and the Born charges, by forces and Berry phases, and HSE06 perturbation theory for the electronic permittivity, at 0 K, in its magnetic order and averaged over that order's domains", "program": "dft", "known_error": "In our tests of this method on magnetic insulators in which HSE06 gave a value, most of them with a U, the electronic permittivity was typically 5% from the measured one (12 crystals, whose mean errors reached 10%), and the static one typically 7% (15, many measured at room temperature, whose mean errors reached 21%)."}, "notes": ["Perturbation theory here doesn't take r²SCAN with spin, so the electronic permittivity is HSE06's, on the same structure.", "The indices and the reflectance, at normal incidence, hold well below the gap and above the vibrations, and the polarisability is by Clausius and Mossotti's relation. A single permittivity is a mean over directions, and the single index and the reflectance follow from the mean electronic permittivity. The principal indices are listed lowest first, and the birefringence is their spread.", "Tensors have x along a and y in the plane of a and b, and a Born tensor is that of the atom at its site's listed position, with a row for each direction of the field. An element's sites are numbered in the structure's order.", "The listed frequencies are harmonic, at Γ and transverse, with each degenerate set given once. Stability away from Γ wasn't calculated.", "The remaining notes are on the crystal's structure and ground state.", "In our tests on five chlorides and bromides, the gap in r²SCAN with a U was up to 1.5 eV too narrow.", "r²SCAN+U+rVV10 can choose the wrong magnetic order, or give one to a crystal that really has none."], "values": {"static_permittivity": 5.13, "electronic_permittivity": 2.97, "ionic_permittivity": 2.16, "refractive_index": 1.72, "principal_refractive_indices": [1.708, 1.708, 1.753], "birefringence": 0.045, "reflectance_below_the_gap": 0.071, "electronic_polarisability_Å3_per_formula_unit": 37.2, "static_permittivity_tensor": [[4.88, 0, 0], [0, 4.88, 0], [0, 0, 5.63]], "electronic_permittivity_tensor": [[2.92, 0, 0], [0, 2.92, 0], [0, 0, 3.07]], "born_charges_e": [{"site": "Cs1", "mean": 1.29, "tensor": [[1.41, 0, 0], [0, 1.41, 0], [0, 0, 1.06]]}, {"site": "Cs2", "mean": 1.37, "tensor": [[1.34, 0, 0], [0, 1.34, 0], [0, 0, 1.44]]}, {"site": "Cr", "mean": 2.24, "tensor": [[1.99, 0, 0], [0, 1.99, 0], [0, 0, 2.74]]}, {"site": "Cl1", "mean": -0.98, "tensor": [[-0.47, 0, 0], [0, -1.26, 0], [0, 0, -1.2]]}, {"site": "Cl2", "mean": -0.93, "tensor": [[-0.63, 0, 0], [0, -1.19, -0.33], [0, -0.41, -0.97]]}], "infrared_active_frequencies_cm-1": [56, 61, 72, 79, 110, 159, 184, 194, 235, 258, 332, 354], "permittivity_that_each_adds": [0.1, 0.04, 0.54, 0.89, 0.06, 0.01, 0.03, 0.01, 0.02, 0.09, 0.15, 0.22], "other_optical_frequencies_cm-1": [26, 31, 40, 48, 55, 57, 58, 59, 75, 75, 79, 80, 83, 83, 104, 106, 107, 136, 136, 142, 143, 145, 146, 161, 172, 173, 185, 194, 197, 197, 199, 200, 234, 267, 279, 279, 329, 335, 349, 358, 365, 365], "highest_polar_longitudinal_frequency_cm-1": 374}, "structure": {"cell": {"a": 7.155, "c": 17.73}, "sites": [["Cs", "2b", 0, 0, 0.25], ["Cs", "4f", "1/3", "2/3", 0.0771], ["Cr", "4f", "1/3", "2/3", 0.661], ["Cl", "6h", 0.5159, 0.0318, 0.25], ["Cl", "12k", 0.1776, 0.3552, 0.5914]], "relaxed_in": "r²SCAN+U+rVV10 (U = 1 eV on Cr)", "starting_structure": "a measured one from the Crystallography Open Database"}, "ground_state": {"method": "r²SCAN+U+rVV10", "program": "dft", "energy_above_hull_meV_per_atom": 0, "magnetic_order": "antiferromagnetic"}, "notes_on_the_results": {"notes": ["Of the 2.16 that the ions add to the mean permittivity, 0.89 comes from the vibration at 79 cm⁻¹ (kinetic energy 54% Cs, 32% Cl and 14% Cr), 0.54 from that at 72 cm⁻¹ (51% Cs, 35% Cl and 15% Cr) and 0.22 from that at 354 cm⁻¹ (59% Cr and 41% Cl). The polar vibrations' mean frequency, weighted by what each adds and taken over inverse squares, is 88 cm⁻¹. That leaves out those under 61 cm⁻¹, which together add only 0.10.", "The lowest optical vibration's kinetic energy is 46% Cs, 40% Cl and 15% Cr, and the highest one's 53% Cr and 47% Cl.", "The structure's symmetry forbids piezoelectricity.", "For comparison, the crystal was relaxed again and calculated wholly in PBEsol, with a U of 2.8 eV on Cr, without dispersion forces. Its volume there is 2.3% larger. Its gap on the k-mesh is then 2.50 eV. That gives a mean electronic permittivity of 3.14 and a static one of 6.20, with the lowest vibration at 23 cm⁻¹. That relaxation, and any run in PBEsol with phonons or Berry phases, count in this record's times, but not in its values."]}, "run_times": {"this_property": ["r²SCAN+U+rVV10 finite-difference Γ-point phonons with their ground state (56 atoms, 12 k-points, spin-polarised): 21 min on 16 vCPUs (AMD EPYC).", "r²SCAN+U+rVV10 single point with Berry-phase polarisation, 29 runs (56 atoms, 24 k-points, spin-polarised): 34 s to 2.3 min each on 16 vCPUs, summing to 50 min.", "HSE06 single point (56 atoms, 4 k-points, spin-polarised): 2.0 min on 16 vCPUs (AMD EPYC).", "HSE06 DFPT permittivity and Born charges with their ground state (56 atoms, 4 k-points, further k-points of its own for the field's response, spin-polarised): 17 min on 32 vCPUs (AMD EPYC).", "PBEsol+U single point, 2 runs (56 atoms, spin-polarised): 15 s (8 k-points) and 32 s (30 k-points) on 16 vCPUs (AMD EPYC).", "PBEsol+U relaxation (56 atoms, 8 k-points, spin-polarised, 6 steps): 28 s on 16 vCPUs (AMD EPYC).", "PBEsol+U single point with band energies, 2 runs (56 atoms, 30 k-points, spin-polarised): 78 s (bands at 30 k-points) and 86 s (bands at 29 k-points) on 16 vCPUs (AMD EPYC).", "PBEsol+U DFPT Γ-point phonons, permittivity and Born charges with their ground state (56 atoms, 12 k-points, further k-points of its own for the field's response, spin-polarised): 9.6 min on 16 vCPUs (AMD EPYC).", "Together these used 32 vCPU-hours."]}}